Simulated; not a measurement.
{"formula": "Pd3PtAu6", "space_group": "P2_1/m", "property": "relaxed structure and formation energy", "method": {"name": "r²SCAN", "program": "dft", "known_error": "On alloys and other crystals with few anions or none in our tests, it missed measured formation enthalpies by 0.05 eV per atom and volumes by 1.5% on average. Its competing phases and elements may have used any of our builds. Put on one zero, their energies agreed within 0.13 meV per atom in nine of ten, but about one magnetic run in fifty ended in another state."}, "notes": ["A learned potential took the relaxation's first steps, and DFT finished it. No distortion of lower symmetry was looked for, except any that an order of spins or orbitals brings, so the crystal may be unstable against one.", "The values with spin–orbit coupling rest on a further run, with no atom moved. All the others leave it out.", "The hull is built from a list of measured and predicted phases of these elements, in the same method. Most of those were relaxed by a learned potential and then loosely by DFT, which in a few left the potential's cell as it was.", "In our tests the cohesive energies of 22 transition metals missed by 0.4 eV per atom on average, and a compound carries its elements' errors in proportion.", "The states at the Fermi level are averaged over about 0.1 eV.", "A label such as Pd1 counts that element's sites, in the structure's order.", "The formation energy is relative to fcc Pd (ferromagnetic in r²SCAN, unlike the real metal; the moments lower that metal by about 10 meV per Pd atom), fcc Pt and fcc Au.", "Our list of phases has no other structure of this formula, so none was compared."], "structure": {"cell": {"a": 5.705, "b": 4.046, "c": 14.251, "beta": 90.35}, "sites": [["Pd", "2e", 0.1267, 0.25, 0.2496], ["Pd", "2e", 0.1307, 0.25, 0.8518], ["Pd", "2e", 0.6284, 0.25, 0.4497], ["Pt", "2e", 0.6203, 0.25, 0.0484], ["Au", "2e", 0.1203, 0.25, 0.0511], ["Au", "2e", 0.1205, 0.25, 0.6527], ["Au", "2e", 0.1302, 0.25, 0.4503], ["Au", "2e", 0.6197, 0.25, 0.6487], ["Au", "2e", 0.6295, 0.25, 0.2474], ["Au", "2e", 0.6293, 0.25, 0.8503]], "relaxed_in": "r²SCAN", "before_relaxation": {"source": "a calculated one from the Alexandria database", "space_group": "P2_1/m", "cell": {"a": 5.782, "b": 4.034, "c": 14.511, "beta": 90.6}, "sites": [["Pd", "2e", 0.1238, 0.25, 0.249], ["Pd", "2e", 0.1319, 0.25, 0.8521], ["Pd", "2e", 0.6271, 0.25, 0.45], ["Pt", "2e", 0.6197, 0.25, 0.0483], ["Au", "2e", 0.1204, 0.25, 0.0508], ["Au", "2e", 0.1224, 0.25, 0.6526], ["Au", "2e", 0.129, 0.25, 0.4501], ["Au", "2e", 0.6217, 0.25, 0.6489], ["Au", "2e", 0.6273, 0.25, 0.2474], ["Au", "2e", 0.6299, 0.25, 0.8504]]}}, "values": {"formation_energy_eV_per_atom": -0.065, "energy_above_hull_meV_per_atom": 29, "cohesive_energy_eV_per_atom": 3.92, "band_gap_eV": 0.0, "states_at_fermi_level_per_eV_per_atom": 0.4, "unenhanced_sommerfeld_coefficient_mJ_per_K2_per_mol_of_atoms": 0.94, "density_g_per_cm3": 17.13, "volume_Å3_per_atom": 16.45, "magnetic_order": "none", "formation_energy_with_spin_orbit_eV_per_atom": -0.073, "band_gap_with_spin_orbit_eV": 0.0, "states_at_fermi_level_with_spin_orbit_per_eV_per_atom": 0.42, "dimensions_of_bonding": 3, "is_polar": false, "nearest_neighbours_Å": {"Pt–Pt": 2.8, "Pt–Au": 2.82, "Pd–Au": 2.83}, "neighbours": {"Pd1 and Pd3": "10 Au at 2.83 to 2.88 Å and 2 Pd at 2.88 Å [cuboctahedron]", "Pd2": "8 Au (2 at 2.83, 5 at 2.84 and 1 at 2.86 Å), 2 Pt at 2.85 Å and 2 Pd at 2.88 Å [cuboctahedron]", "Pt": "2 Pt at 2.80 Å, 8 Au at 2.82 to 2.88 Å and 2 Pd at 2.85 Å [cuboctahedron]", "Au1": "4 Pd (1 at 2.83 and 3 at 2.84 Å), 4 Au at 2.84 Å and 4 Pt (2 at 2.85 and 2 at 2.88 Å) [cuboctahedron]", "Au2, Au3 and Au4": "5 Pd at 2.83 to 2.88 Å and 7 Au at 2.85 to 2.89 Å [cuboctahedron]", "Au5": "5 Pd at 2.83 to 2.88 Å, 1 Pt at 2.84 Å and 6 Au (2 at 2.85, 2 at 2.86 and 2 at 2.89 Å) [cuboctahedron]", "Au6": "3 Pt (1 at 2.82 and 2 at 2.87 Å), 4 Pd (3 at 2.84 and 1 at 2.86 Å) and 5 Au (2 at 2.84, 2 at 2.86 and 1 at 2.87 Å) [cuboctahedron]"}, "lowest_mixture_of_other_formulas": [{"formula": "Pd4Au7", "space_group": "P-1", "share_of_atoms": 0.6, "formation_energy_eV_per_atom": -0.107, "structure_is_by_analogy": true}, {"formula": "Pd3Au8", "space_group": "C2/m", "share_of_atoms": 0.3, "formation_energy_eV_per_atom": -0.099, "structure_is_from": "Alexandria"}, {"formula": "Pt", "share_of_atoms": 0.1}], "energy_above_that_mixture_meV_per_atom": 29}, "notes_on_the_results": {"notes": ["No lower state came from starting with parallel or opposed spins."]}, "run_times": {"relaxation_and_ground_state": ["The learned potential PET-MAD, first guess at the structure, which DFT may not use (20 atoms): 11 s on 4 vCPUs (Intel Xeon).", "r²SCAN single point (20 atoms, 32 k-points, spin-polarised): 48 s on 4 vCPUs (Intel Xeon).", "r²SCAN single point, 12 runs: from 13 s (20 atoms, 100 k-points, light settings) to 1.8 min (40 atoms, 60 k-points, spin-polarised, light settings) on 16 vCPUs, summing to 8.4 min.", "r²SCAN relaxation (20 atoms, 120 k-points, 5 steps): 45 s on 16 vCPUs (Intel Xeon).", "r²SCAN single point with band energies (20 atoms, 140 k-points, bands at 218 k-points): 1.9 min on 16 vCPUs (Intel Xeon).", "r²SCAN single point with density of states (20 atoms, 70 k-points, 560-point k-mesh for the density of states): 49 s on 16 vCPUs (Intel Xeon).", "r²SCAN+SOC single point with density of states (20 atoms, 70 k-points, 560-point k-mesh for the density of states): 3.6 min on 16 vCPUs (Intel Xeon).", "Together these used 4.2 vCPU-hours."]}}